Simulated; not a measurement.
{"formula": "CsCuNiF5", "space_group": "Imma", "property": "refractive index and optical absorption", "method": {"name": "r²SCAN+U by independent particles, moved to HSE06's gap, without excitons, local fields, phonons or spin–orbit coupling", "program": "dft", "known_error": "We have no test on magnets, and in our tests on 54 other crystals with direct gaps over 1.2 eV, it missed the refractive index measured below the gap by 3% on average."}, "notes": ["In a magnet one shift for all transitions is crude, and those within an ion's own shell, which colour many such crystals, are missing.", "The onsets share the error of HSE06's gap. In our tests on 44 magnetic insulators of 3d metals, HSE06 missed the measured gap, mostly an edge of absorption, by 0.7 eV on average, and was usually too wide.", "Coordinates of k are in the reciprocal axes of the conventional cell.", "The remaining notes are on the crystal's structure and ground state.", "r²SCAN+U can choose the wrong magnetic order, or give one to a crystal that really has none."], "caution": "The crystal's structure or ground state is in some doubt; see the notes after the results.", "values": {"refractive_index_at_long_wavelengths": 1.55, "electronic_permittivity": 2.41, "refractive_index_at_589_nm": 1.57, "refractive_index_at_589_nm_by_polarisation": {"along a": 1.54, "along b": 1.58, "along c": 1.59}, "birefringence_at_long_wavelengths": 0.042, "birefringence_at_589_nm": 0.05, "abbe_number": 43, "onset_of_direct_absorption_at_1_per_μm_eV": 4.29, "onset_above_band_gap_eV": 0.24, "onset_of_direct_absorption_at_10_per_μm_eV": 4.81, "direct_absorption_at_589_nm_per_μm": 0, "efficiency_of_an_ideal_solar_cell_0.5_μm_thick_by_direct_absorption_percent": 0.0}, "structure": {"cell": {"a": 6.419, "b": 7.439, "c": 10.349}, "sites": [["Cs", "4e", 0, 0.25, 0.6202], ["Cu", "4c", 0.25, 0.25, 0.25], ["Ni", "4a", 0, 0, 0], ["F", "4e", 0, 0.25, 0.9248], ["F", "16j", 0.2255, 0.0723, 0.1238]], "relaxed_in": "r²SCAN+U (U = 2.4 eV on Ni)", "starting_structure": "a guess, made by putting other elements into another crystal's structure, and relaxing or resizing it with learned potentials"}, "ground_state": {"method": "r²SCAN+U", "program": "dft", "energy_above_hull_meV_per_atom": 0, "magnetic_order": "ferrimagnetic"}, "notes_on_the_results": {"notes": ["Every transition is moved up by 2.06 eV, which makes the least direct gap 4.23 eV, as in HSE06. The band gap in HSE06 is 4.05 eV, and without a phonon or the flip of a spin nothing is absorbed between the two.", "The transition across r²SCAN+U's least direct gap, at the zone-boundary point k = (0, 0, 1), is weak: its Kane energy 2|p|²/m is 0.08 eV, as a mean over polarisations (0.23 along a, 0.00 along b and 0.00 along c). The first transition at that point whose mean Kane energy is 1 eV or more lies 2.58 eV higher.", "Some polarisation reaches 1 per μm at 4.24 eV, and at 4.36 eV all of them do, a spread of 0.12 eV. By axis, it is first reached at 4.24 eV along a, 4.36 eV along b and 4.32 eV along c.", "Up to 11 eV, the mean ε₂, smoothed by 0.1 eV, has 5 peaks, of which the lowest in energy and the most prominent are 0.70 at 4.9 eV, 0.70 at 7.2 eV, 2.0 at 8.6 eV and 1.4 at 9.7 eV.", "The remaining notes are on the crystal's structure and ground state.", "The crystal has moments on Cu, which has no U, and in our tests on such compounds the gap in r²SCAN+U was typically a third of HSE06's."]}, "run_times": {"this_property": ["HSE06 single point with band energies (16 atoms, 36 k-points, bands at 4 k-points, spin-polarised): 77 s on 16 vCPUs (Intel Xeon).", "r²SCAN+U single point with independent-particle optics (16 atoms, 144 k-points, 72-point k-mesh for the optics, 144 bands, k·p interpolation between the k-points, spin-polarised): 67 s on 16 vCPUs (Intel Xeon).", "r²SCAN+U single point with independent-particle optics (16 atoms, 144 k-points, 1 k-point for the optics, 34 empty bands, spin-polarised): 38 s on 16 vCPUs (Intel Xeon).", "Together these used 49 vCPU-minutes."]}}